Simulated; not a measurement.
{"formula": "Ag3P2O7", "space_group": "Imma", "property": "infrared spectrum", "method": {"name": "PBEsol+U (U = 5 eV on Ag), from the harmonic vibrations at Γ and the Born charges", "program": "dft", "known_error": "In our tests of r²SCAN on 200 measured infrared and Raman lines of 41 crystals, half of the frequencies were within 1.6% and nine in ten within 7%, soft ones worst, but no intensity was compared with a measurement; none of those tests was on a magnet or was in PBEsol+U."}, "notes": ["By symmetry, the optical modes are 9Ag + 7B1g + 8B2g + 9B3g, seen in Raman spectra alone; 11B1u + 10B2u + 8B3u, seen in infrared spectra alone; and 7Au, seen in neither.", "Only a few kinds of bond are examined in naming a mode's motion, so it may also stretch others.", "The magnetic order has less symmetry than the atoms, and the modes are averaged over its domains, so any splitting that it causes is left out.", "The lines are at their harmonic, transverse frequencies. Stability away from Γ wasn't calculated. Intensities are areas, averaged over directions and for a mole of the formula as it's written. A relative one has the largest as 100, and is null where symmetry forbids the line. Brackets give the direction of the field that is absorbed. Only the main shares of the kinetic energy are given.", "The remaining notes are on the crystal's structure and ground state.", "r²SCAN can choose the wrong magnetic order, or give one to a crystal that really has none."], "caution": "The crystal's structure or ground state is in some doubt; see the notes after the results.", "values": {"infrared_active_lines": 29, "strongest_line_cm-1": 977, "its_intensity_km_per_mol": 3023, "total_intensity_km_per_mol": 7597, "highest_polar_longitudinal_frequency_cm-1": 1128, "lines": [{"frequency_cm-1": 24, "symmetry": "B1g", "relative_intensity": null, "raman_active": true, "kinetic_energy": "Ag 98%"}, {"frequency_cm-1": 45, "symmetry": "B1u (∥ c)", "relative_intensity": 1, "raman_active": false, "kinetic_energy": "Ag 75%, O 17%"}, {"frequency_cm-1": 49, "symmetry": "B3g", "relative_intensity": null, "raman_active": true, "kinetic_energy": "O 68%, P 27%"}, {"frequency_cm-1": 53, "symmetry": "B3u (∥ a)", "relative_intensity": 0, "raman_active": false, "kinetic_energy": "Ag 82%, O 18%"}, {"frequency_cm-1": 55, "symmetry": "Au", "relative_intensity": null, "raman_active": false, "kinetic_energy": "Ag 83%, O 17%"}, {"frequency_cm-1": 56, "symmetry": "B2g", "relative_intensity": null, "raman_active": true, "kinetic_energy": "Ag 64%, O 30%"}, {"frequency_cm-1": 59, "symmetry": "B1g", "relative_intensity": null, "raman_active": true, "kinetic_energy": "Ag 63%, O 34%"}, {"frequency_cm-1": 70, "symmetry": "B1u (∥ c)", "relative_intensity": 0, "raman_active": false, "kinetic_energy": "Ag 95%"}, {"frequency_cm-1": 74, "symmetry": "B2u (∥ b)", "relative_intensity": 0, "raman_active": false, "kinetic_energy": "O 61%, Ag 21%, P 18%", "motion": "turns P₂O₇ groups"}, {"frequency_cm-1": 79, "symmetry": "B2g", "relative_intensity": null, "raman_active": true, "kinetic_energy": "Ag 51%, O 47%"}, {"frequency_cm-1": 86, "symmetry": "Ag", "relative_intensity": null, "raman_active": true, "kinetic_energy": "Ag 61%, O 26%"}, {"frequency_cm-1": 89, "symmetry": "B2u (∥ b)", "relative_intensity": 0, "raman_active": false, "kinetic_energy": "Ag 90%"}, {"frequency_cm-1": 90, "symmetry": "B2g", "relative_intensity": null, "raman_active": true, "kinetic_energy": "Ag 62%, O 38%"}, {"frequency_cm-1": 97, "symmetry": "Au", "relative_intensity": null, "raman_active": false, "kinetic_energy": "O 65%, Ag 24%"}, {"frequency_cm-1": 100, "symmetry": "B1u (∥ c)", "relative_intensity": 0, "raman_active": false, "kinetic_energy": "Ag 87%"}, {"frequency_cm-1": 104, "symmetry": "B3g", "relative_intensity": null, "raman_active": true, "kinetic_energy": "Ag 84%"}, {"frequency_cm-1": 110, "symmetry": "B1g", "relative_intensity": null, "raman_active": true, "kinetic_energy": "O 59%, Ag 34%"}, {"frequency_cm-1": 117, "symmetry": "B3u (∥ a)", "relative_intensity": 0, "raman_active": false, "kinetic_energy": "O 58%, Ag 40%"}, {"frequency_cm-1": 122, "symmetry": "B3u (∥ a)", "relative_intensity": 0, "raman_active": false, "kinetic_energy": "Ag 61%, O 34%"}, {"frequency_cm-1": 140, "symmetry": "Ag", "relative_intensity": null, "raman_active": true, "kinetic_energy": "O 43%, Ag 39%, P 18%"}, {"frequency_cm-1": 142, "symmetry": "Au", "relative_intensity": null, "raman_active": false, "kinetic_energy": "Ag 67%, O 33%"}, {"frequency_cm-1": 146, "symmetry": "B2u (∥ b)", "relative_intensity": 2, "raman_active": false, "kinetic_energy": "Ag 88%"}, {"frequency_cm-1": 166, "symmetry": "B1u (∥ c)", "relative_intensity": 0, "raman_active": false, "kinetic_energy": "O 48%, Ag 43%"}, {"frequency_cm-1": 178, "symmetry": "B2g", "relative_intensity": null, "raman_active": true, "kinetic_energy": "O 58%, Ag 21%, P 21%", "motion": "shifts P₂O₇ groups"}, {"frequency_cm-1": 185, "symmetry": "B3u (∥ a)", "relative_intensity": 5, "raman_active": false, "kinetic_energy": "O 54%, Ag 35%"}, {"frequency_cm-1": 219, "symmetry": "Ag", "relative_intensity": null, "raman_active": true, "kinetic_energy": "O 99%", "motion": "bends P₂O₇ groups"}, {"frequency_cm-1": 228, "symmetry": "B3g", "relative_intensity": null, "raman_active": true, "kinetic_energy": "O 55%, P 34%", "motion": "stretches Ag–O"}, {"frequency_cm-1": 231, "symmetry": "B1u (∥ c)", "relative_intensity": 3, "raman_active": false, "kinetic_energy": "O 78%, Ag 22%", "motion": "bends P₂O₇ groups"}, {"frequency_cm-1": 236, "symmetry": "B1g", "relative_intensity": null, "raman_active": true, "kinetic_energy": "O 79%, P 18%", "motion": "stretches Ag–O"}, {"frequency_cm-1": 259, "symmetry": "B2g", "relative_intensity": null, "raman_active": true, "kinetic_energy": "O 93%", "motion": "bends P₂O₇ groups"}, {"frequency_cm-1": 264, "symmetry": "B3g", "relative_intensity": null, "raman_active": true, "kinetic_energy": "O 96%", "motion": "bends P₂O₇ groups"}, {"frequency_cm-1": 271, "symmetry": "B2u (∥ b)", "relative_intensity": 0, "raman_active": false, "kinetic_energy": "O 62%, P 24%"}, {"frequency_cm-1": 283, "symmetry": "B2u (∥ b)", "relative_intensity": 0, "raman_active": false, "kinetic_energy": "O 68%, Ag 16%, P 16%", "motion": "bends P₂O₇ groups"}, {"frequency_cm-1": 290, "symmetry": "Au", "relative_intensity": null, "raman_active": false, "kinetic_energy": "O 66%, P 20%", "motion": "stretches Ag–O"}, {"frequency_cm-1": 312, "symmetry": "B3u (∥ a)", "relative_intensity": 5, "raman_active": false, "kinetic_energy": "O 85%", "motion": "bends P₂O₇ groups"}, {"frequency_cm-1": 332, "symmetry": "Ag", "relative_intensity": null, "raman_active": true, "kinetic_energy": "O 79%, P 21%", "motion": "bends P₂O₇ groups"}, {"frequency_cm-1": 342, "symmetry": "B1u (∥ c)", "relative_intensity": 3, "raman_active": false, "kinetic_energy": "O 69%, P 21%", "motion": "bends P₂O₇ groups"}, {"frequency_cm-1": 355, "symmetry": "B1g", "relative_intensity": null, "raman_active": true, "kinetic_energy": "O 92%", "motion": "bends P₂O₇ groups"}, {"frequency_cm-1": 394, "symmetry": "Au", "relative_intensity": null, "raman_active": false, "kinetic_energy": "O 82%", "motion": "bends P₂O₇ groups"}, {"frequency_cm-1": 394, "symmetry": "B1u (∥ c)", "relative_intensity": 0, "raman_active": false, "kinetic_energy": "O 82%, P 16%", "motion": "bends P₂O₇ groups"}, {"frequency_cm-1": 396, "symmetry": "Ag", "relative_intensity": null, "raman_active": true, "kinetic_energy": "O 82%, P 18%", "motion": "bends P₂O₇ groups"}, {"frequency_cm-1": 449, "symmetry": "B2u (∥ b)", "relative_intensity": 4, "raman_active": false, "kinetic_energy": "O 55%, P 44%", "motion": "bends P₂O₇ groups"}, {"frequency_cm-1": 451, "symmetry": "B3g", "relative_intensity": null, "raman_active": true, "kinetic_energy": "O 58%, P 42%", "motion": "bends P₂O₇ groups"}, {"frequency_cm-1": 465, "symmetry": "B2g", "relative_intensity": null, "raman_active": true, "kinetic_energy": "O 99%", "motion": "bends P₂O₇ groups"}, {"frequency_cm-1": 480, "symmetry": "B3u (∥ a)", "relative_intensity": 1, "raman_active": false, "kinetic_energy": "O 96%", "motion": "bends P₂O₇ groups"}, {"frequency_cm-1": 490, "symmetry": "B1g", "relative_intensity": null, "raman_active": true, "kinetic_energy": "O 76%, P 24%", "motion": "bends P₂O₇ groups"}, {"frequency_cm-1": 508, "symmetry": "B3g", "relative_intensity": null, "raman_active": true, "kinetic_energy": "O 75%, P 25%", "motion": "bends P₂O₇ groups"}, {"frequency_cm-1": 517, "symmetry": "B2u (∥ b)", "relative_intensity": 10, "raman_active": false, "kinetic_energy": "O 77%, P 18%", "motion": "bends P₂O₇ groups"}, {"frequency_cm-1": 524, "symmetry": "B3u (∥ a)", "relative_intensity": 14, "raman_active": false, "kinetic_energy": "O 72%, P 24%", "motion": "bends P₂O₇ groups"}, {"frequency_cm-1": 530, "symmetry": "B2g", "relative_intensity": null, "raman_active": true, "kinetic_energy": "O 77%, P 23%", "motion": "bends P₂O₇ groups"}, {"frequency_cm-1": 542, "symmetry": "Au", "relative_intensity": null, "raman_active": false, "kinetic_energy": "O 78%, P 17%", "motion": "bends P₂O₇ groups"}, {"frequency_cm-1": 576, "symmetry": "Ag", "relative_intensity": null, "raman_active": true, "kinetic_energy": "O 84%, P 15%", "motion": "bends P₂O₇ groups"}, {"frequency_cm-1": 582, "symmetry": "B1u (∥ c)", "relative_intensity": 2, "raman_active": false, "kinetic_energy": "O 86%", "motion": "bends P₂O₇ groups"}, {"frequency_cm-1": 693, "symmetry": "B1u (∥ c)", "relative_intensity": 4, "raman_active": false, "kinetic_energy": "O 51%, P 49%", "motion": "stretches P–O symmetrically"}, {"frequency_cm-1": 697, "symmetry": "Ag", "relative_intensity": null, "raman_active": true, "kinetic_energy": "O 51%, P 49%", "motion": "stretches P–O symmetrically"}, {"frequency_cm-1": 865, "symmetry": "B3g", "relative_intensity": null, "raman_active": true, "kinetic_energy": "O 79%, P 21%", "motion": "stretches P–O antisymmetrically"}, {"frequency_cm-1": 866, "symmetry": "B2u (∥ b)", "relative_intensity": 12, "raman_active": false, "kinetic_energy": "O 81%, P 19%", "motion": "stretches P–O antisymmetrically"}, {"frequency_cm-1": 934, "symmetry": "B3g", "relative_intensity": null, "raman_active": true, "kinetic_energy": "O 97%", "motion": "stretches P–O"}, {"frequency_cm-1": 941, "symmetry": "B2u (∥ b)", "relative_intensity": 3, "raman_active": false, "kinetic_energy": "O 97%", "motion": "stretches P–O"}, {"frequency_cm-1": 975, "symmetry": "B1u (∥ c)", "relative_intensity": 20, "raman_active": false, "kinetic_energy": "O 76%, P 24%", "motion": "stretches P–O"}, {"frequency_cm-1": 977, "symmetry": "Ag", "relative_intensity": null, "raman_active": true, "kinetic_energy": "O 75%, P 25%", "motion": "stretches P–O"}, {"frequency_cm-1": 977, "symmetry": "B3u (∥ a)", "relative_intensity": 100, "raman_active": false, "kinetic_energy": "O 60%, P 40%", "motion": "stretches P–O antisymmetrically"}, {"frequency_cm-1": 987, "symmetry": "B1g", "relative_intensity": null, "raman_active": true, "kinetic_energy": "O 59%, P 41%", "motion": "stretches P–O antisymmetrically"}, {"frequency_cm-1": 1000, "symmetry": "Au", "relative_intensity": null, "raman_active": false, "kinetic_energy": "O 59%, P 41%", "motion": "stretches P–O antisymmetrically"}, {"frequency_cm-1": 1023, "symmetry": "B2g", "relative_intensity": null, "raman_active": true, "kinetic_energy": "O 57%, P 43%", "motion": "stretches P–O antisymmetrically"}, {"frequency_cm-1": 1087, "symmetry": "B2u (∥ b)", "relative_intensity": 24, "raman_active": false, "kinetic_energy": "O 60%, P 40%", "motion": "stretches P–O antisymmetrically"}, {"frequency_cm-1": 1101, "symmetry": "B1u (∥ c)", "relative_intensity": 33, "raman_active": false, "kinetic_energy": "O 59%, P 41%", "motion": "stretches P–O antisymmetrically"}, {"frequency_cm-1": 1102, "symmetry": "B3g", "relative_intensity": null, "raman_active": true, "kinetic_energy": "O 61%, P 39%", "motion": "stretches P–O antisymmetrically"}, {"frequency_cm-1": 1110, "symmetry": "Ag", "relative_intensity": null, "raman_active": true, "kinetic_energy": "O 61%, P 39%", "motion": "stretches P–O antisymmetrically"}]}, "structure": {"cell": {"a": 8.686, "b": 14.099, "c": 5.568}, "sites": [["Ag", "4c", 0.25, 0.25, 0.25], ["Ag", "8f", 0.2075, 0, 0], ["P", "8h", 0, 0.1461, 0.6132], ["O", "4e", 0, 0.25, 0.7358], ["O", "8h", 0, 0.0754, 0.8156], ["O", "16j", 0.1473, 0.139, 0.4618]], "relaxed_in": "r²SCAN", "starting_structure": "a calculated one from the Open Quantum Materials Database"}, "ground_state": {"method": "r²SCAN", "program": "dft", "energy_above_hull_meV_per_atom": 0, "magnetic_order": "antiferromagnetic"}, "notes_on_the_results": {"notes": ["In r²SCAN the gap is under 0.3 eV, so the crystal was relaxed again in PBEsol+U, with a U of 5 eV on Ag. These results are for that crystal, and the structure that is given is the one from which it began. The new cell is 1.5% larger, and its gap on the k-mesh is 0.66 eV.", "The Born charges, as means over directions and each element's atoms, are 1.52 for Ag, 3.63 for P and −1.69 for O. A line's dipole needn't follow from the mean Born charges, since their principal values run from 0.74 to 2.66 for Ag, from 2.56 to 5.06 for P and from −3.01 to −0.73 for O.", "The remaining notes are on the crystal's structure and ground state.", "The crystal's relaxation began in space group C2/c with 24 atoms in the primitive cell, and ended within 0.03 Å of the higher symmetry of space group Imma.", "Without a U, the gap in r²SCAN of a compound with moments on an open d shell can be several times too narrow."]}, "run_times": {"this_property": ["PBEsol+U single point, 3 runs (24 atoms, spin-polarised): from 14 s (36 k-points) to 61 s (192 k-points) on 16 vCPUs (Intel Xeon), summing to 93 s.", "PBEsol+U single point, 2 runs (24 atoms, 24 k-points, spin-polarised, light settings): 19 to 24 s each on 4 vCPUs (Intel Xeon).", "PBEsol+U search for the lowest filling of the orbitals, 2 runs (24 atoms, spin-polarised, light settings): 18 s (12 k-points) and 28 s (9 k-points) on 4 vCPUs (Intel Xeon).", "PBEsol+U relaxation, 2 runs (24 atoms, spin-polarised): 38 s (120 k-points, 2 steps) and 83 s (60 k-points, 9 steps) on 16 vCPUs (Intel Xeon).", "PBEsol+U single point with band energies, 3 runs (24 atoms, 120 k-points, spin-polarised): from 41 s (bands at 194 k-points) to 59 s (bands at 30 k-points) on 16 vCPUs, summing to 2.5 min.", "PBEsol+U DFPT Γ-point phonons, permittivity and Born charges with their ground state (24 atoms, 120 k-points, further k-points of its own for the field's response, spin-polarised): 36 min on 16 vCPUs (Intel Xeon).", "Together these used 11 vCPU-hours."]}}